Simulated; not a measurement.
{"step": "CH3CH* → CH3* + CH*", "face": "NiAl(100)", "about": "Part of a network of reactions for the thermal atomic layer deposition of NiAl on itself. The slab was cut from the crystal at rev-vdW-DF2's lattice (a = 2.881 Å), and is 8.6 Å thick, with its lowest 57% of atoms held and Al outermost. In rev-vdW-DF2 its surface energy is 26% above that of the lowest face that was tried, (110), at chemical potentials midway between those of the film's equilibria with its two neighbouring solids. In rev-vdW-DF2's tests of this slab with Cl, CO and an adatom, a finer k-mesh than the energies' moved an energy of adsorption by up to 0.02 eV (1.4%), a wider cell (where the site was the same) by 0.007 eV (0.4%), and more held layers by 0.03 eV (1.9%), where the percentages are of those energies' mean size.", "method": "Plane-wave PAW DFT in our DFT code. rev-vdW-DF2 made the structures and vibrations, from starts that learned potentials proposed, and r²SCAN+rVV10, optB88-vdW and RPBE are single points on those structures. optB88-vdW is close kin to rev-vdW-DF2, so their agreement shows little, and RPBE has no dispersion, so it binds large fragments too weakly. A star marks what is adsorbed. Each fragment is alone in its cell on a clean face, where a film that grows is crowded and rough. Energies are electronic, with no zero-point energy unless they say so. The slab is Al48Ni36, with its lowest 48 atoms held, in a cell of 1.00 nm² by 25 Å, with a dipole correction. Its k-mesh is 2×2 shifted for structures and 3×3 shifted for energies, which are extrapolated from a Gaussian smearing of 0.2 eV. Each energy had a search for lower electronic states. rev-vdW-DF2's also tested for a magnet, and the other methods have spin only where it found one. Wavenumbers are with the slab held still, so by the reduced mass the stretch of a bond to one of its atoms is too low, by up to about half where that atom is much the lighter. Reactants and products are each at their lowest found, and apart, from runs that aren't among those timed here. Atoms count as bonded within 1.22 times the sum of their covalent radii plus 0.1 Å, and hollows of different stacking aren't told apart.", "search": "The learned potential PET-MAD began 18 scans and 40 guesses with the bonds half made, and refined the lowest, which it also tried at 24 other places. Another learned potential climbed from 32 copies of the lowest tops. DFT tried 3 of the lowest paths, and a lower one may exist. Moves between sites and conformers are taken to be faster than the step. One calculator jumped between all these structures, which is the likely cause of any warning on its trajectory's energy.", "known_errors": ["Against 15 barriers of small molecules on Ru, Rh, Ir and NiAl, derived from measurements (three are those of functionals that match molecular beams, one of them RPBE), the mean absolute error was 0.41 eV (46% of the mean size) in rev-vdW-DF2, 0.50 (55%) in r²SCAN+rVV10, 0.35 (39%) in optB88-vdW and 0.16 (18%) in RPBE. On average rev-vdW-DF2 put the 7 from the gas 0.56 eV (77%) too low, the 5 splittings on the surface 0.29 eV (31%) too low and the 3 recombinations 0.28 eV (22%) too high. In rev-vdW-DF2, 29 differences between them of over 0.2 eV (0.87 on average) were 58% off, and 86% had the right sign. So rev-vdW-DF2 missed our pass mark (0.2 eV and 25%, with differences under 50% off and 85% right in sign). RPBE met it. Trends between faces are barely tested. No measured case had a halogen, a precursor or a large ligand, or was on Mo or a silicide.", "A random 162 steps were searched again on PET-MAD alone, about three times as hard and from another seed. In rev-vdW-DF2 its top was over 0.1 eV lower (about 14% of a typical barrier) in 24, and that much higher in 11. Only 10 of the lower ones were converged saddles that lead to the products, and those were at most 0.5 eV lower.", "As a test of the program alone, VASP made r²SCAN+rVV10 single points on the same structures for 1099 steps of smaller fragments without spin. Its barriers differed from our DFT code's by a mean 0.004 eV (0.6% of their mean size), and by at most 0.03."], "outcome": "The top is a saddle that was converged on DFT's forces, with a negative curvature along its mode. DFT relaxations from its two sides gave the structures before and after it. Those could stop at 0.05 eV/Å, so either may be a shelf and no true minimum.", "top_above_the_reactants_eV": {"rev-vdW-DF2": 1.96, "r²SCAN+rVV10": 2.02, "optB88-vdW": 1.97, "RPBE": 2.0, "range": "0.06 eV, 3% of their mean size (0.06 eV without RPBE)"}, "reaction_energy_eV": {"rev-vdW-DF2": -0.4, "r²SCAN+rVV10": -0.51, "optB88-vdW": -0.45, "RPBE": -0.43, "range": "0.11 eV, 25% of their mean size (0.11 eV without RPBE)", "signs": "agree"}, "rates": {"about": "By transition-state theory, at kT/h over the highest in free energy of the top and the two sides, with no tunnelling, diffusion or count of equivalent paths. Where two fragments meet, a constant is per site, and is to be multiplied by both coverages. The adsorbate's atoms vibrate harmonically on a rigid slab, with imaginary modes and those under 50 cm⁻¹ raised to that, which understates the entropy of what is loosely bound.", "°C": [200, 300, 400], "forward": {"rev-vdW-DF2_zero_point_change_to_the_top_eV": -0.12, "rev-vdW-DF2_prefactor_over_the_top_at_300_°C_per_s": "1.5e+13", "log10_rate_constant_per_s": {"rev-vdW-DF2": [-6.6, -3.1, -0.6], "r²SCAN+rVV10": [-7.2, -3.5, -1.0], "optB88-vdW": [-6.6, -3.1, -0.6], "RPBE": [-7.0, -3.4, -0.9], "range": [0.6, 0.4, 0.4], "range_without_RPBE": [0.6, 0.4, 0.4]}}, "backward": {"rev-vdW-DF2_zero_point_change_to_the_top_eV": 0.0, "rev-vdW-DF2_prefactor_over_the_top_at_300_°C_per_s": "2.2e+12", "log10_rate_constant_per_s": {"rev-vdW-DF2": [-12.8, -8.4, -5.3], "r²SCAN+rVV10": [-14.6, -9.9, -6.5], "optB88-vdW": [-13.4, -8.9, -5.7], "RPBE": [-13.6, -9.0, -5.9], "range": [1.8, 1.5, 1.2], "range_without_RPBE": [1.8, 1.5, 1.2]}}}, "in_rev-vdW-DF2": {"apart": {"CH3CH*": "C to 2 Al", "CH3*": "C to 1 Al", "CH*": "C to 4 Al"}, "along_the_path": {"before": {"eV_against_the_top_on_the_structures_mesh": -1.95, "parting_C1–C3_Å": 1.52, "bonded": "C to 2 Al"}, "top": {"eV_against_the_top_on_the_structures_mesh": 0.0, "parting_C1–C3_Å": 2.09, "bonded": "C to 3 Al; C to 1 Al"}, "after": {"eV_against_the_top_on_the_structures_mesh": -1.81, "parting_C1–C3_Å": 3.1, "bonded": "C to 4 Al; C to 1 Al"}}, "at_the_top": {"bonds_to_the_slab_Å": {"C1–Al(s)": [2.06, 2.16, 2.16], "C3–Al(s)": [2.22]}, "own_bonds_Å": {"C1–H2": 1.1, "C3–H4": 1.09, "C3–H5": 1.11, "C3–H6": 1.09}, "bader_charge_e": -1.8, "bader_charges_e": {"C1": -1.53, "H2": 0.06, "C3": -0.39, "H4": 0.03, "H5": 0.01, "H6": 0.03}, "work_function_eV": {"clean": 4.22, "with_it": 3.89}, "largest_move_of_a_slab_atom_Å": 0.31, "wavenumbers_cm-1": "589i 109 148 178 291 349 441 653 685 730 937 1121 1360 1390 2853 3011 3025 3095", "structure_Å": "C1 0.00 0.00 1.29; H2 0.09 -0.44 2.29; C3 -0.38 1.78 2.32; H4 -1.23 1.38 2.89; H5 -0.61 2.83 2.04; H6 0.56 1.77 2.88; Al(s) -0.35 1.65 0.11; Al(s) 1.79 0.01 0.08; Al(s) -1.65 -0.70 0.09"}}, "run_times": ["a search for a fragment's poses with the learned potential PET-MAD (90 atoms): 272 s on 16 vCPUs (Intel Xeon).", "a search for a step's saddles with the learned potential PET-MAD (90 atoms): 1,416 s on 16 vCPUs (Intel Xeon).", "rev-vdW-DF2 search for a saddle and its ends in our DFT code, with the learned potential PET-MAD choosing the steps, 2 runs (90 atoms): 847 to 2,594 s each on 16 vCPUs (Intel Xeon).", "rev-vdW-DF2 relaxation of a slab in our DFT code (84 atoms): 53 s on 16 vCPUs (Intel Xeon).", "rev-vdW-DF2 single point on a slab in our DFT code, with a search for lower electronic states, 3 runs (84 to 90 atoms): 25 to 729 s each on 16 vCPUs (AMD EPYC, Intel Xeon).", "r²SCAN+rVV10 single point on a slab in our DFT code, with a search for lower electronic states, 2 runs (84 to 90 atoms): 171 to 214 s each on 16 vCPUs (AMD EPYC, Intel Xeon).", "optB88-vdW single point on a slab in our DFT code, with a search for lower electronic states, 2 runs (84 to 90 atoms): 37 to 53 s each on 16 vCPUs (AMD EPYC).", "RPBE single point on a slab in our DFT code, with a search for lower electronic states, 2 runs (84 to 90 atoms): 58 to 68 s each on 16 vCPUs (Intel Xeon).", "searches for saddles and their ends with a learned potential, and not DFT (90 atoms): 16 s on one shared H100.", "rev-vdW-DF2 force constants of an adsorbate by finite differences in our DFT code (90 atoms): 1,184 s on 16 vCPUs (Intel Xeon)."]}